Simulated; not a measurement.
{"series": "Capture at the (+2/+1) level of Sc_Hf in Hf₀.₅Zr₀.₅O₂ in hafnia's polar orthorhombic form, with Hf and Zr in alternate (001) planes, alone and with a neighbouring defect", "what_changes": "the neighbour", "about": "These values are gathered from the members' own records, and the series may have further members that aren't given here. A pair of members is compared in the methods that have both. The methods disagree on it if two put it in opposite orders, each by more than any stated margin, and it's otherwise too close to tell if one is within that margin. Signs are counted likewise. A percentage is null where the mean size is within the margin. Agreement between methods doesn't show that they're right.", "quantities": [{"quantity": "the level above the valence band, in eV", "methods_and_checks": ["DFT, in supercells of 120 to 224 sites, with the screened hybrid HSE06, r²SCAN with 1/ε∞ of exact exchange (DD-r²SCAN), the middle-range hybrid HISS and plain r²SCAN. Each has its own band edges and its own curves, along the line between the two charges' minima. A small v is a vacancy. HSE06's levels passed their lab check, missing 55 measured ones, mostly in Si, Ge and GaN, by 0.13 eV on average (10% of the gap), while HISS's and r²SCAN's failed it. HSE06's differences within a host missed by 0.14 eV, nearly their own mean size, its only three in oxides were about 0.4 eV too shallow, and no gate oxide or silicon nitride was checked."], "members": [{"member": "Sc_Hf–v_O", "note": "It lies on site 2 of O's 4 kinds (2 Hf and 1 Zr at a mean 2.11 Å in the crystal). Its own record has further notes. It's outside the gap in r²SCAN.", "HSE06": 0.43, "DD-r²SCAN": 0.83, "HISS": 0.95, "r²SCAN": -0.21}, {"member": "Mg_Hf–Sc_Hf", "note": "Its own record has further notes. It's outside the gap in r²SCAN. The search for starts, in HSE06 or r²SCAN, met a state well under its own lowest Mg_Hf–Sc_Hf(+2), at this charge or another, in which the host had rearranged further or another defect had formed. That state wasn't taken as a start. The search for starts, in HSE06 or r²SCAN, met a state well under its own lowest Mg_Hf–Sc_Hf(+1), at this charge or another, in which the host had rearranged further or another defect had formed. That state wasn't taken as a start.", "HSE06": 0.52, "HISS": 1.02, "r²SCAN": -0.15}, {"member": "Sc_Hf–Sr_Hf", "note": "Its own record has further notes. It's outside the gap in r²SCAN. The search for starts, in HSE06 or r²SCAN, met a state well under its own lowest Sc_Hf–Sr_Hf(+2), at this charge or another, in which the host had rearranged further or another defect had formed. That state wasn't taken as a start. The search for starts, in HSE06 or r²SCAN, met a state well under its own lowest Sc_Hf–Sr_Hf(+1), at this charge or another, in which the host had rearranged further or another defect had formed. That state wasn't taken as a start.", "HSE06": 0.42, "DD-r²SCAN": 0.81, "HISS": 0.92, "r²SCAN": -0.22}, {"member": "Sc_Hf–Y_Hf", "note": "+1 is never the stable charge. Its own record has further notes. It's outside the gap in r²SCAN. The search for starts, in HSE06 or r²SCAN, met a state well under its own lowest Sc_Hf–Y_Hf(+2), at this charge or another, in which the host had rearranged further or another defect had formed. That state wasn't taken as a start. The search for starts, in HSE06 or r²SCAN, met a state well under its own lowest Sc_Hf–Y_Hf(+1), at this charge or another, in which the host had rearranged further or another defect had formed. That state wasn't taken as a start.", "HSE06": 0.44, "DD-r²SCAN": 0.87, "HISS": 1.01, "r²SCAN": -0.2}, {"member": "Sc_Hf–Y_Zr", "note": "Its own record has further notes. It's outside the gap in r²SCAN.", "HSE06": 0.43, "DD-r²SCAN": 0.82, "HISS": 0.93, "r²SCAN": -0.16}, {"member": "La_Hf–Sc_Hf", "note": "Its own record has further notes. It's outside the gap in r²SCAN. The search for starts, in HSE06 or r²SCAN, met a state well under its own lowest La_Hf–Sc_Hf(+2), at this charge or another, in which the host had rearranged further or another defect had formed. That state wasn't taken as a start. The search for starts, in HSE06 or r²SCAN, met a state well under its own lowest La_Hf–Sc_Hf(+1), at this charge or another, in which the host had rearranged further or another defect had formed. That state wasn't taken as a start.", "HSE06": 0.47, "DD-r²SCAN": 0.85, "HISS": 0.92}, {"member": "La_Zr–Sc_Hf", "note": "Its own record has further notes. It's outside the gap in r²SCAN. The search for starts, in HSE06 or r²SCAN, met a state well under its own lowest La_Zr–Sc_Hf(+2), at this charge or another, in which the host had rearranged further or another defect had formed. That state wasn't taken as a start. The search for starts, in HSE06 or r²SCAN, met a state well under its own lowest La_Zr–Sc_Hf(+1), at this charge or another, in which the host had rearranged further or another defect had formed. That state wasn't taken as a start.", "HSE06": 0.41, "HISS": 0.81, "r²SCAN": -0.17}, {"member": "Sc_Hf–W_Hf", "note": "Its own record has further notes. It's outside the gap in r²SCAN.", "HSE06": 0.47, "DD-r²SCAN": 0.89, "HISS": 1.01, "r²SCAN": -0.19}]}, {"quantity": "the mean of the two charges' relaxation energies, in eV", "methods_and_checks": ["DFT, in supercells of 120 to 224 sites, with the screened hybrid HSE06, r²SCAN with 1/ε∞ of exact exchange (DD-r²SCAN), the middle-range hybrid HISS and plain r²SCAN. Each has its own band edges and its own curves, along the line between the two charges' minima. A small v is a vacancy. These missed their lab check: 20 in HSE06, mostly in GaN, were too large by 0.17 eV on average (53% of their mean), as an offset and not a factor, though changes within a host were good to 28%."], "members": [{"member": "Sc_Hf–v_O", "note": "It lies on site 2 of O's 4 kinds (2 Hf and 1 Zr at a mean 2.11 Å in the crystal). Its own record has further notes. HSE06's, DD-r²SCAN's and r²SCAN's rest on an extended curve.", "HSE06": 1.22, "DD-r²SCAN": 1.32, "HISS": 1.44}, {"member": "Mg_Hf–Sc_Hf", "note": "Its own record has further notes. HSE06's, DD-r²SCAN's and r²SCAN's rest on an extended curve.", "HSE06": 1.24, "DD-r²SCAN": 1.32, "HISS": 1.44}, {"member": "Sc_Hf–Sr_Hf", "note": "Its own record has further notes. HSE06's and DD-r²SCAN's rest on an extended curve. In HSE06, DD-r²SCAN and r²SCAN Sc_Hf–Sr_Hf(+1) changes its electronic state on the way to the conduction band, probably as its remaining hole hops to the carrier's atom.", "HSE06": 1.17, "DD-r²SCAN": 1.27, "HISS": 1.4, "r²SCAN": 0.66}, {"member": "Sc_Hf–Y_Hf", "note": "+1 is never the stable charge. Its own record has further notes. HSE06's, DD-r²SCAN's and r²SCAN's rest on an extended curve.", "HSE06": 1.18, "DD-r²SCAN": 1.3, "HISS": 1.43, "r²SCAN": 0.68}, {"member": "Sc_Hf–Y_Zr", "note": "Its own record has further notes. HSE06's, DD-r²SCAN's and r²SCAN's rest on an extended curve.", "HSE06": 1.18, "DD-r²SCAN": 1.27, "HISS": 1.39}, {"member": "La_Hf–Sc_Hf", "note": "Its own record has further notes. HSE06's, DD-r²SCAN's, HISS's and r²SCAN's rest on an extended curve.", "HSE06": 1.27, "DD-r²SCAN": 1.26, "HISS": 1.39}, {"member": "La_Zr–Sc_Hf", "note": "Its own record has further notes. HSE06's, DD-r²SCAN's, HISS's and r²SCAN's rest on an extended curve.", "HSE06": 1.26, "DD-r²SCAN": 1.32, "HISS": 1.38, "r²SCAN": 0.94}, {"member": "Sc_Hf–W_Hf", "note": "Its own record has further notes. HSE06's, DD-r²SCAN's and r²SCAN's rest on an extended curve.", "HSE06": 1.19, "DD-r²SCAN": 1.29, "HISS": 1.41}]}, {"quantity": "the classical barrier to capturing an electron, in eV, where the level is in the gap and the curves give one under 2.5", "methods_and_checks": ["DFT, in supercells of 120 to 224 sites, with the screened hybrid HSE06, r²SCAN with 1/ε∞ of exact exchange (DD-r²SCAN), the middle-range hybrid HISS and plain r²SCAN. Each has its own band edges and its own curves, along the line between the two charges' minima. A small v is a vacancy. These missed their lab check: half of 16 in HSE06 were 0.12 to 2.3 eV where the measured activation energy is under 0.09, so a high one doesn't show that the real capture is slow."], "members": [{"member": "Sc_Hf–v_O", "note": "It lies on site 2 of O's 4 kinds (2 Hf and 1 Zr at a mean 2.11 Å in the crystal). Its own record has further notes. HSE06's is over 2.5."}, {"member": "Mg_Hf–Sc_Hf", "note": "Its own record has further notes. HSE06's is over 2.5."}, {"member": "Sc_Hf–Sr_Hf", "note": "Its own record has further notes. HSE06's is over 2.5. In HSE06 Sc_Hf–Sr_Hf(+1) changes its electronic state on the way to the conduction band, probably as its remaining hole hops to the carrier's atom."}, {"member": "Sc_Hf–Y_Hf", "note": "+1 is never the stable charge. Its own record has further notes. HSE06's is over 2.5."}, {"member": "Sc_Hf–Y_Zr", "note": "Its own record has further notes. HSE06's is over 2.5."}, {"member": "La_Hf–Sc_Hf", "note": "Its own record has further notes. HSE06's rests on an extended curve."}, {"member": "La_Zr–Sc_Hf", "note": "Its own record has further notes. HSE06's rests on an extended curve."}, {"member": "Sc_Hf–W_Hf", "note": "Its own record has further notes. HSE06's is over 2.5."}]}, {"quantity": "the classical barrier to capturing a hole, in eV, where the level is in the gap and the curves give one under 2.5", "methods_and_checks": ["DFT, in supercells of 120 to 224 sites, with the screened hybrid HSE06, r²SCAN with 1/ε∞ of exact exchange (DD-r²SCAN), the middle-range hybrid HISS and plain r²SCAN. Each has its own band edges and its own curves, along the line between the two charges' minima. A small v is a vacancy. These missed their lab check: half of 16 in HSE06 were 0.12 to 2.3 eV where the measured activation energy is under 0.09, so a high one doesn't show that the real capture is slow."], "members": [{"member": "Sc_Hf–v_O", "note": "It lies on site 2 of O's 4 kinds (2 Hf and 1 Zr at a mean 2.11 Å in the crystal). Its own record has further notes. DD-r²SCAN's rests on an extended curve.", "DD-r²SCAN": 0.04, "HISS": 0.04}, {"member": "Mg_Hf–Sc_Hf", "note": "Its own record has further notes. DD-r²SCAN's rests on an extended curve.", "DD-r²SCAN": 0.03, "HISS": 0.03}, {"member": "Sc_Hf–Sr_Hf", "note": "Its own record has further notes. DD-r²SCAN's rests on an extended curve.", "DD-r²SCAN": 0.03, "HISS": 0.04}, {"member": "Sc_Hf–Y_Hf", "note": "+1 is never the stable charge. Its own record has further notes. DD-r²SCAN's rests on an extended curve.", "DD-r²SCAN": 0.03, "HISS": 0.03}, {"member": "Sc_Hf–Y_Zr", "note": "Its own record has further notes. DD-r²SCAN's rests on an extended curve.", "DD-r²SCAN": 0.03, "HISS": 0.04}, {"member": "La_Hf–Sc_Hf", "note": "Its own record has further notes. HSE06's, DD-r²SCAN's and HISS's rest on an extended curve.", "DD-r²SCAN": 0.02, "HISS": 0.03}, {"member": "La_Zr–Sc_Hf", "note": "Its own record has further notes. DD-r²SCAN's and HISS's rest on an extended curve.", "DD-r²SCAN": 0.03, "HISS": 0.05}, {"member": "Sc_Hf–W_Hf", "note": "Its own record has further notes. DD-r²SCAN's rests on an extended curve.", "DD-r²SCAN": 0.03, "HISS": 0.03}]}]}